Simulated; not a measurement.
{"formula": "Ta5WMo4", "space_group": "P4/mmm", "property": "orbital make-up of the electronic states", "method": {"name": "r²SCAN, with Löwdin's projections of the states", "program": "our DFT code", "known_error": "In our tests on 61 crystals, our DFT code and VASP agreed within 0.05 eV on a centre and 1 point on a share nine times in ten, but another choice of orbitals often changes a share by 10 to 60% of itself, and typically moves a centre by 0.1 eV, or by 0.3 for an early metal's d and 0.7 for a metal's p."}, "notes": ["Our DFT code projects the states on free atoms' orbitals, made orthogonal by Löwdin's method, and our own script averages over energy, so counts and shares are approximate.", "A shell's centre is the mean energy of the middle 80% of its filled states, over all its element's atoms, and its marks are the means around their 10% and 90% points. Its count includes its share of the bonds, so a formally empty shell has one too.", "Energies are from the Fermi level, and states are counted down to −17 eV. A shell may have gaps between its marks, so its centre is a mean and needn't be a level. Weight in a distant band can pull a mark far out, and the centre too.", "Densities of states are of both spins, and are converged to about 5%, except beside narrow peaks and in dips. Those at the Fermi level are averaged over about 0.1 eV, so beside a steep edge they take in its tail.", "The rest of the states lies in shells that aren't named, such as most elements' outer s, or in no orbital, as between the atoms. Most metals' empty p shells aren't projected on, so their neighbours' counts and shares take in part of that weight.", "These states are calculated without spin–orbit coupling, which would split Ta 5d and W 5d."], "structure": {"cell": {"a": 3.216, "c": 16.114}, "sites": [["Ta", "1a", 0, 0, 0], ["Ta", "2g", 0, 0, 0.1996], ["Ta", "2g", 0, 0, 0.3992], ["W", "1d", 0.5, 0.5, 0.5], ["Mo", "2h", 0.5, 0.5, 0.0999], ["Mo", "2h", 0.5, 0.5, 0.2998]], "relaxed_in": "r²SCAN", "starting_structure": "a calculated one from the Alexandria database"}, "values": {"filled_shells": {"Ta 5d": {"electrons_per_atom": 3.9, "centre_eV": -2.05, "lower_mark_eV": -4.0, "upper_mark_eV": -0.5}, "W 5d": {"electrons_per_atom": 5.0, "centre_eV": -2.06, "lower_mark_eV": -4.2, "upper_mark_eV": -0.5}, "Mo 4d": {"electrons_per_atom": 5.3, "centre_eV": -1.95, "lower_mark_eV": -3.9, "upper_mark_eV": -0.5}}, "states_at_the_fermi_level_per_eV_per_atom": 0.64, "mean_states_per_eV_per_atom_in_ranges_from_the_fermi_level": {"−1.5 to 0 eV": 1.3, "−0.3 to 0 eV": 0.94, "0 to 0.3 eV": 0.51, "0 to 1.5 eV": 0.4}, "shares_at_the_fermi_level_percent": {"Mo 4d": 40, "Ta 5d": 32, "W 5d": 10, "the rest": 18}, "states_at_the_fermi_level_per_eV_per_atom_of_its_element": {"Ta 5d": 0.41, "W 5d": 0.65, "Mo 4d": 0.63}}, "ground_state": {"method": "r²SCAN", "program": "our DFT code", "energy_above_hull_meV_per_atom": 6, "magnetic_order": "none"}, "notes_on_the_results": {"notes": ["Within 1.5 eV of the Fermi level the density of states, per eV and atom and averaged over about 0.1 eV, is highest (1.77) at −0.70 eV. It stays above half of that from −2.33 to −0.12 eV, which reaches beyond those 1.5 eV. Within 1.5 eV of the Fermi level it is lowest (0.21) at +1.30 eV."]}, "run_times": {"this_property": ["Our DFT code, r²SCAN single point with density of states (10 atoms, 363 k-points, 1,600-point k-mesh for the density of states): 17 s on 16 vCPUs (AMD EPYC)."]}}